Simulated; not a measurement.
{"formula": "Mg2Ir2AgZn5", "space_group": "P4/mbm", "property": "Mössbauer parameters", "of": {"nucleus": "193Ir"}, "method": {"name": "r²SCAN", "program": "dft", "known_error": "These runs use's own PAW data, which differ from the ground state's."}, "notes": ["Spin–orbit coupling is left out, which can move the gradients at and beside Ir. In our tests it moved some heavy elements' by next to nothing, and Bi's in Bi₂Se₃ by over half."], "values": {"sites": {"Ir": {"isomer_shift_mm_per_s": 0.13, "quadrupole_splitting_mm_per_s": -1.68, "Vzz_1e21_V_per_m2": -10.7, "asymmetry": 0.37, "Vzz_axis": "at right angles to c (towards a neighbouring Mg)"}}}, "structure": {"cell": {"a": 8.975, "c": 3.992}, "sites": [["Mg", "4g", 0.1702, 0.6702, 0], ["Ir", "4g", 0.3755, 0.8755, 0], ["Ag", "2a", 0, 0, 0], ["Zn", "2c", 0, 0.5, 0.5], ["Zn", "8j", 0.0736, 0.2034, 0.5]], "relaxed_in": "r²SCAN", "starting_structure": "a calculated one from the Alexandria database"}, "ground_state": {"method": "r²SCAN", "program": "dft", "energy_above_hull_meV_per_atom": 90, "magnetic_order": "none"}, "notes_on_the_results": {"notes": ["The parameters are for atoms at rest. Velocities are for the γ ray of 73 keV. The splitting has the sign of eQVzz, for the ground level's tabulated quadrupole moment Q of +751 mb (Stone, IAEA, INDC(NDS)-0833, 2021).", "By Löwdin's projections in the DFT code, Ir's d orbitals hold 8.75 electrons, and dxy + dx²−y² − (dxz + dyz)/2 − dz² is −0.02, with z along the axis of Vzz. These counts move charge from anions to cations, so they compare only between sites with like neighbours, and to about 0.03 electron. A positive imbalance makes Vzz more positive, but uneven p orbitals, which aren't counted, often outweigh it.", "The isomer shift is against Ir metal, from the density at the nucleus by a straight line that is fitted to the measured shifts of 7 sites. So few sites make the known error itself unsure, and five of them are complex ions, which we calculated in salts of our own choice."]}, "run_times": {"this_property": ["r²SCAN single point with electric field gradients (20 atoms, 550 k-points): 56 s on 4 vCPUs (Intel Xeon).", "r²SCAN single point with electric field gradients on a coarser k-mesh as a check (20 atoms, 256 k-points): 92 s on 4 vCPUs (Intel Xeon).", "r²SCAN single point (20 atoms, 256 k-points): 33 s on 16 vCPUs (Intel Xeon).", "Together these used 19 vCPU-minutes."]}}